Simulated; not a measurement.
{"formula": "Y3MgAgAu2Ga2", "space_group": "Amm2", "property": "surface energy and work function", "of": {"face": "(0 1 1)", "terminations": ["Mg, with Au at 0.57 Å beneath it as cut", "Ga, with YAg at 0.10 Å beneath it as cut"]}, "method": {"name": "r²SCAN on a slab", "program": "dft", "known_error": "In our r²SCAN tests, work functions were 0.2 eV too low on average and up to 0.7 (37 faces of 16 crystals), and five elements' mean surface energies within 21% of measurement; compounds' are untested."}, "notes": ["The surface stress is rough: in our test on one face of a metal, it went from 0.8 to 1.9 N/m with the mesh and the thickness.", "The cut breaks 6.8 Mg–Ag (2.73 Å), 6.8 Mg–Ga (3.24 Å), 6.8 Y–Au (3.01 Å), 6.8 Y–Ga (3.31 Å), 6.8 Y–Mg (3.39 Å), 3.4 Au–Ga (2.85 Å) and 3.4 Y–Ag (3.18 Å) bonds per nm², for the two new faces together.", "The slab's two sides differ, so its energy and stress are their means, and any pair of numbers is in the order of the terminations.", "The slab is bare and stoichiometric. A learned potential (PET-OMat) chose its cut and starting positions, from which r²SCAN relaxed it, with its middle held. A reconstruction may have been missed, and no other thickness was tried.", "The values leave out spin–orbit coupling."], "values": {"mean_surface_energy_J_per_m2": 1.28, "work_function_eV": [3.86, 3.83], "mean_tensile_surface_stress_averaged_over_directions_N_per_m": 1.4, "outer_atoms_move_out_from_slab_middle_A": [{"Mg": 0.12}, {"Ga": 0.02}]}, "structure": {"cell": {"a": 3.908, "b": 13.086, "c": 7.526}, "sites": [["Y", "2a", 0, 0, 0], ["Y", "4d", 0, 0.2099, 0.392], ["Mg", "2b", 0.5, 0, 0.3504], ["Ag", "2a", 0, 0, 0.6046], ["Au", "4e", 0.5, 0.1639, 0.0986], ["Ga", "4e", 0.5, 0.1293, 0.7177]], "relaxed_in": "r²SCAN", "starting_structure": "a calculated one from the Open Quantum Materials Database", "slab": {"atoms": 18, "thickness_A": 13.0, "surface_cell": {"a": 3.91, "b": 7.55, "gamma": 90.0}}}, "ground_state": {"method": "r²SCAN", "program": "dft", "energy_above_hull_meV_per_atom": 41, "magnetic_order": "none"}, "notes_on_the_results": {"notes": ["Another cut of this face gives 1.29 J/m², as the mean of its two sides."]}, "run_times": {"this_property": ["The learned potential PET-OMat, first guess at the structure, which DFT may not use (9 atoms): 12 s on 4 vCPUs (AMD EPYC).", "The learned potential PET-OMat, screening and relaxations of candidate slabs, 3 runs (at most 112 atoms): from 50 s (1 face) to 2.7 min (12 faces) on 16 vCPUs, summing to 4.4 min.", "r²SCAN relaxation in a fixed cell, 5 runs (cell with vacuum): from 32 s (18 atoms, 50 k-points, 5 steps) to 2.9 min (36 atoms, 25 k-points, 5 steps) on 16 vCPUs (Intel Xeon), summing to 7.1 min.", "r²SCAN single point, 9 runs: from 44 s (9 atoms, 1,120 k-points) to 2.5 min (18 atoms, 560 k-points) on 16 vCPUs (Intel Xeon), summing to 11 min.", "Together these used 6.1 vCPU-hours.", "These runs were for 5 cuts of its faces together."]}}